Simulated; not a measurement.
{"formula": "GeSiO4", "space_group": "P3_121", "property": "a calculation that gave no result", "of": {"calculation": "full electron–phonon transport", "settings": {"carriers": "electrons"}}, "method": {"name": "An attempt at the Boltzmann equation with all phonons and electron–phonon matrix elements in PBEsol at the structure given", "program": "ABINIT 10.8.3, and our DFT code for HSE06's bands"}, "notes": ["The remaining notes are on the crystal's structure and ground state.", "The gap in r²SCAN is typically 20 to 30% too narrow, by our tests."], "structure": {"cell": {"a": 4.95, "c": 11.063}, "sites": [["Ge", "3a", 0.4577, 0, "1/3"], ["Si", "3b", 0.4588, 0, "5/6"], ["O", "6c", 0.1063, 0.7015, 0.2791], ["O", "6c", 0.1254, 0.7195, 0.7867]], "relaxed_in": "r²SCAN", "starting_structure": "an ordered model of a disordered alloy, made by putting other elements into a structure from the Materials Project or the Crystallography Open Database and relaxing it with the learned potential PET-OMat"}, "ground_state": {"method": "r²SCAN", "program": "our DFT code", "energy_above_hull_meV_per_atom": 41, "magnetic_order": "none"}, "notes_on_the_results": {"notes": ["It was stopped before it finished."]}, "run_times": {"this_calculation": ["ABINIT, PBEsol search for band valleys with its ground state (18 atoms): 24 min on 32 vCPUs (Intel Xeon).", "ABINIT, PBEsol DFPT electron–phonon coupling with its ground state and iterative Boltzmann mobilities, unfinished (18 atoms, 48-point q-mesh): 20 h on 60 vCPUs (Intel Xeon)."]}}